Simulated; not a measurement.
{"formula": "Nb2Ru3Sn2", "space_group": "R3m", "property": "band gap under pressure", "method": {"name": "r²SCAN, from cells of slightly less and more volume with the shape and atoms relaxed, at 0 K", "program": "dft", "known_error": "In our tests of r²SCAN on nine mostly stiff crystals without moments, the gap's dE/d ln V was on average 1.0 eV from the measured one and its dE/dP 7 meV per GPa, though a soft crystal's error per GPa can be many times that."}, "notes": ["The slopes leave out spin–orbit coupling, which can change them.", "The remaining notes are on the crystal's structure and ground state.", "In an intermetallic compound, boride, carbide or silicide of a transition metal, the gap in r²SCAN can be too wide as well as too narrow."], "caution": "Some of these results are doubtful; see the notes after them.", "values": {"gap_slope_with_pressure_meV_per_GPa": -3.1, "gap_slope_with_log_volume_eV": 0.63, "least_direct_gap_slope_with_log_volume_eV": 0.74, "hydrostatic_bulk_modulus_GPa": 204}, "structure": {"cell": {"a": 4.44, "c": 21.544}, "sites": [["Nb", "3a", 0, 0, 0], ["Nb", "3a", 0, 0, 0.4931], ["Ru", "3a", 0, 0, 0.1235], ["Ru", "3a", 0, 0, 0.6191], ["Ru", "3a", 0, 0, 0.8717], ["Sn", "3a", 0, 0, 0.2535], ["Sn", "3a", 0, 0, 0.7425]], "relaxed_in": "r²SCAN", "starting_structure": "a calculated one from the Open Quantum Materials Database"}, "ground_state": {"method": "r²SCAN", "program": "dft", "energy_above_hull_meV_per_atom": 0, "band_gap_eV": 0.27, "band_gap_with_spin_orbit_eV": 0.27, "magnetic_order": "none"}, "notes_on_the_results": {"notes": ["With 1% less and more volume (steps of 0.01 in ln V), and the shape and atoms relaxed, the pressure changes by +2.09 and −1.99 GPa, which is a bulk modulus of 204 GPa. Each 1% of volume changes a by 0.32% and c by 0.36%.", "The r²SCAN gap changes by −6 meV when squeezed and by +6 meV when stretched, so dE/d ln V is 0.63 eV and dE/dP is −3.1 meV per GPa.", "The least direct gap changes by −7 meV when squeezed and by +7 meV when stretched, so its dE/d ln V is 0.74 eV and its dE/dP is −3.6 meV per GPa.", "A slope of under 1 eV in the volume is within the method's error, so even its sign is unsure."]}, "run_times": {"this_property": ["r²SCAN relaxation in a fixed cell, 5 runs (7 atoms, 338 k-points): from 15 s (1 step) to 42 s (5 steps) on 4 vCPUs (AMD EPYC), summing to 2.4 min.", "r²SCAN single point with band energies, 3 runs (7 atoms, 196 k-points, bands at 99 k-points): 21 to 25 s each on 4 vCPUs (AMD EPYC), summing to 67 s.", "Together these used 14 vCPU-minutes."]}}